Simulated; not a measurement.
{"formula": "BaCaOsO6", "space_group": "P312", "property": "spin–orbit splittings at the band edges", "method": {"name": "r²SCAN with spin–orbit coupling", "program": "dft", "known_error": "In our tests on 11 semiconductors with no atom heavier than tellurium, r²SCAN's split-off energies were typically 5% under the measured ones (in Carrier and Wei, arXiv:cond-mat/0403409), while its gaps are usually too narrow, and its spin splittings have had only one test against measurement (Sakano et al., arXiv:1205.3005)."}, "notes": ["The bands, and so the gap, were made self-consistent with spin–orbit coupling, with no atom moved.", "The remaining notes are on the crystal's structure and ground state.", "The gap in r²SCAN is typically 20 to 30% too narrow, by our tests."], "structure": {"cell": {"a": 5.621, "c": 5.424}, "sites": [["Ba", "1a", 0, 0, 0], ["Ca", "1d", "1/3", "2/3", 0.5], ["Os", "1f", "2/3", "1/3", 0.5], ["O", "6l", 0.4052, 0.0576, 0.6966]], "relaxed_in": "r²SCAN", "starting_structure": "a calculated one from the Alexandria database"}, "values": {"r²SCAN_gap_without_the_coupling_eV": 1.55, "r²SCAN_gap_with_the_coupling_eV": 1.49, "valence_top_at": "Γ", "conduction_bottom_at": "Γ", "valence_spin_splitting_meV": 0, "valence_spin_splitting_coefficient_α_eV_Å": "under 0.05", "conduction_spin_splitting_meV": 0, "conduction_spin_splitting_coefficient_α_eV_Å": 0.08}, "ground_state": {"method": "r²SCAN", "program": "dft", "energy_above_hull_meV_per_atom": 37, "magnetic_order": "none"}, "notes_on_the_results": {"notes": ["Without the coupling, the valence edge at Γ has three levels within 199 meV. With it, the second pair of levels there lies 188 meV lower than the first, and the third 217 meV lower. The closest fit to one threefold level has a split-off energy of 46 meV. That doesn't count as a value, since unrelated levels can fit so small an energy by chance.", "Without the coupling, the conduction edge at Γ has three levels within 515 meV. With it, the second pair of levels there lies 429 meV higher than the first, and the third 834 meV higher. The closest fit to one threefold level has a split-off energy of 501 meV, with the reverse of the coupling's sign in p orbitals. That doesn't count as a value, since levels so far apart may be unrelated, and fit by chance.", "Spins at the valence edge: the band's two branches lie within 1 meV of each other. Near Γ they have no splitting that is linear in k, or one with a coefficient under 0.05 eV Å. The fit gives about 0.046, which is too small to be resolved here.", "Spins at the conduction edge: the band's two branches lie within 1 meV of each other. Near Γ they part by 2αk, with a linear coefficient α of 0.08 eV Å along [0 0 1] and under 0.05 across it. The spins point towards the point or away from it, in a radial pattern, one way where k lies along [0 0 1] and the other way where it lies across that. Their component along any one axis makes up at most 58% of their squared length, with each direction of k weighted by its splitting squared. Rashba's pattern makes up 0% of the spins' squared length, with the same weights."]}, "run_times": {"this_property": ["r²SCAN+SOC single point with band energies (9 atoms, 80 k-points, with a search for the band edges over many further k-points): 11 s on 16 vCPUs (AMD EPYC)."]}}